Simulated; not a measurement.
{"formula": "Zr2InBi2", "space_group": "P4/mbm", "property": "optical response and colour of a metal", "method": {"name": "r²SCAN+rVV10", "program": "dft", "known_error": "In our tests on 21 metals, its reflectance near 633 nm missed the measured one by 4 percentage points in the median, but by 19 to 28 in copper, TiN and AuAl₂, and in an earlier test by 38 in VN."}, "notes": ["The spectrum is that of independent particles, without local fields or spin–orbit coupling. The free electrons' damping isn't calculated, but taken as 0.1 eV. The transitions between bands are smeared by 0.1 eV, and their lifetimes, which would smooth peaks and dips, are left out.", "A reflectance is a flat surface's at normal incidence, and the colour is that of its mirror reflection in daylight. They and ε are means over polarisations. The film is free-standing and has that mean ε, and the sunlight is AM1.5G. The sphere is far smaller than the wavelength, and a value for a range is a mean over photon energy. The dip is the lowest clear local minimum from 390 to 750 nm, and its place is only rough.", "The lowest plasmon is taken as the first energy at which ε₁ rises through zero with an ε₂ under 2, or under 5 if that zero is sharp. The strongest peak of energy loss can lie far higher. Over 8 eV ε₁ often grazes zero, so the plasmon can be many eV wide, and another zero could have counted. Its energy hasn't been tested against measurement."], "values": {"unscreened_plasma_energy_of_free_electrons_eV": 2.61, "least_unscreened_plasma_energy_over_polarisations_eV": 2.42, "polarisation_of_plasmon_and_onset": "along c", "lowest_plasmon_eV": 14.97, "interband_onset_eV": null, "reflectance_percent": {"450 nm": 51, "550 nm": 48, "633 nm": 53, "650 nm": 53}, "permittivity_at_633_nm": {"ε1": 5.5, "ε2": 23}, "dip_in_reflectance": {"wavelength_nm": 550, "reflectance_percent": 48}, "interband_ε2": {"0.5 eV": 55, "0.75 eV": 27, "1 eV": 18, "1.25 eV": 22, "1.5 eV": 25, "2 eV": 22, "3 eV": 20, "5 eV": 10}, "colour_CIELAB": {"L*": 76, "a*": 3, "b*": -1, "C*": 3}, "sunlight_absorbed_by_an_opaque_piece_percent": 47, "daylight_through_a_10_nm_film_percent": 22, "width_of_hyperbolic_range_eV": 0.0, "absorption_of_a_small_sphere_in_water_um2_per_um3": {"400 to 700 nm": 11, "700 to 1350 nm": 4.4}, "mean_interband_ε2_from_800_to_2500_nm": 27}, "structure": {"cell": {"a": 7.94, "c": 3.985}, "sites": [["Zr", "4g", 0.1459, 0.6459, 0], ["In", "2a", 0, 0, 0], ["Bi", "4h", 0.3466, 0.8466, 0.5]], "relaxed_in": "r²SCAN+rVV10", "starting_structure": "a calculated one from the Alexandria database"}, "ground_state": {"method": "r²SCAN+rVV10", "program": "dft", "energy_above_hull_meV_per_atom": 105, "magnetic_order": "none"}, "notes_on_the_results": {"notes": ["The free electrons' plasma energy is 2.61 eV (2.4 across c and 3.0 along c). The plasmon is given for light polarised along c, where the crystal conducts best. That polarisation's ε₁ first rises through zero at 0.36 eV, but with an ε₂ of 92 that is too damped to count as a plasmon. The lowest zero that is sharp, or has little loss, is the plasmon at 14.97 eV.", "Up to 8 eV, the mean ε₂ of the transitions between bands has a local peak of 25 at 1.7 eV. For light polarised along c, the ε₂ of the transitions between bands is already over 1 at 0.3 eV, the lowest energy that is looked at, so no onset is given. A clear window, in which it stays under 1 just above the plasmon, is looked for only where the plasmon lies under 5 eV.", "At 633 nm, depending on the polarisation, it reflects 54% across c and 50% along c, a contrast of 5 points by the unrounded values.", "The absorption of a small sphere of it in water has no strong, clear peak between 0.5 and 5 eV, but rises to 51 μm² per μm³ by 5 eV. The sphere's plasmon needs ε₁ near −3.5 and a small ε₂.", "From 0.73 eV to 0.99 eV, ε₁ is negative for one polarisation and positive for another, and that is the widest of several such stretches. But to count as hyperbolic it has to be larger in size than ε₂ in both, and no such range is 0.05 eV wide. Within that stretch it comes nearest at 0.86 eV, where ε is 8.4 + 18i across c and −12 + 26i along c."]}, "run_times": {"this_property": ["r²SCAN+rVV10 single point with independent-particle optics (10 atoms, 224 k-points, 112-point k-mesh for the optics, 158 bands, k·p interpolation between the k-points): 44 s on 4 vCPUs (AMD EPYC)."]}}